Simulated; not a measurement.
{"formula": "BaNi2Si", "space_group": "Pmmn", "property": "dilute substitutional solute", "of": {"solute": "Ga"}, "method": {"name": "r²SCAN supercell, relaxed in a fixed cell and corrected for its strain", "program": "dft", "known_error": "In pure non-magnetic metals, plain r²SCAN missed 22 measured heats of solution by 0.13 eV on average and up to 0.5, 32 changes of volume by 0.6 Å³ and up to 3.8, with transition metals' the worst, and 18 bindings with a vacancy by 0.07 eV and up to 0.2, and all three heats at saturation were 0.3 to 0.7 eV too high; no compound was checked."}, "notes": ["One atom of Ga took the place of one of Si or Ni or Ba in a supercell of 48 atoms that repeats every 9.7 Å, and the atoms were relaxed in the fixed cell. Each of three unlike sites was calculated."], "caution": "Some of these results are doubtful; see the notes after them.", "structure": {"origin_choice": 2, "cell": {"a": 4.028, "b": 6.523, "c": 6.021}, "sites": [["Ba", "2a", 0.25, 0.25, 0.1199], ["Ni", "4e", 0.25, 0.0653, 0.5939], ["Si", "2b", 0.25, 0.75, 0.4097]], "relaxed_in": "r²SCAN", "starting_structure": "a calculated one from the Open Quantum Materials Database"}, "values": {"replaces": "Si", "heat_of_solution_from_its_element_eV": -1.17, "chemical_potential_of_the_replaced_atom_for_that_heat_from_its_element_eV": -1.82, "heat_of_solution_at_saturation_eV": 0.03, "change_of_volume_Å3_per_solute_atom": 3.5}, "ground_state": {"method": "r²SCAN", "program": "dft", "energy_above_hull_meV_per_atom": 0, "magnetic_order": "none"}, "notes_on_the_results": {"notes": ["Its heat of solution on Si is −1.17 eV, counted from α-Ga (space group Cmce), so dissolving it gives off heat. That is for the growth of the host that favours the solute most, with a chemical potential, counted from the element at 0 K, of −1.82 eV for Si, in equilibrium with elemental Ni and solid Ba₂Ni₃ from OQMD. The heat would be 0.06 eV on Ni and 1.19 eV on Ba, in the growth that favours each. So those differences needn't be site preferences. The Ga prefers the site of Si to that of Ni by 1.49 eV where the host is grown poorest in Si, the site of Si to that of Ni by 0.49 eV where it is poorest in Ni, and the site of Si to that of Ni by 0.77 eV where it is poorest in Ba. At saturation the heat on Si is 0.03 eV, with chemical potentials, counted from the elements at 0 K, of −0.83 eV for Ga and −1.44 eV for Si, in equilibrium with solid BaNi₂Ga from OQMD. That heat depends on how stable solid BaNi₂Ga really is, for which only a predicted structure was used. The higher the heat at saturation, the less dissolves.", "With the Ga on Si, relaxing moves the nearest atoms: 6 Ni by 0.04 Å outwards on average. The Ga ends 0.15 Å off the site, and as nearest neighbours has 6 Ni at 2.40 to 2.43 Å. By the cell's stress and the host's bulk modulus, each atom of Ga would swell the crystal by 3.5 Å³, or 18% of a mean atom's volume. This state has no moments, and no run started with one on the solute.", "On Ni the Ga would change the volume by +7.0 Å³, and has 3 Ni at 2.51 to 2.53 Å and 3 Si at 2.55 Å. On Ba it would change the volume by −3.4 Å³, ends 0.98 Å off the site, and has 4 Ni at 2.51 to 2.62 Å and 1 Si at 2.65 Å.", "No site between the atoms was calculated. Each cell was relaxed again after the Ga had been pushed 0.3 Å off its place, so that no symmetry could hold it. That lowered the cell's energy by 0.07 eV for the lone Ga on Ba, and the results above are for that form. A lower form may still have been missed. Zero-point motion and the entropy of vibrations are left out."]}, "run_times": {"this_property": ["Choice of a supercell: 3 s on 16 vCPUs (AMD EPYC).", "r²SCAN single point, 11 runs: from 15 s (8 atoms, 960 k-points) to 3.6 min (48 atoms, 160 k-points) on 16 vCPUs (AMD EPYC), summing to 17 min.", "r²SCAN relaxation in a fixed cell, 10 runs (48 atoms, 18 k-points): from 37 s (4 steps) to 65 s (6 steps) on 16 vCPUs (AMD EPYC), summing to 8.3 min.", "Together these used 6.7 vCPU-hours.", "Its runs, timed or not, include those on the perfect crystal, but not any shared ones behind its elements' energies and its competing phases."]}}